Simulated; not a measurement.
{"step": "SiI* → I* + Si*", "face": "NiSi(010)", "about": "Part of a network of reactions for the thermal atomic layer deposition of NiSi on itself. The slab was cut from the crystal at rev-vdW-DF2's lattice (a = 5.156, b = 3.364, c = 5.600 Å), and is 6.7 Å thick, with its lowest 40% of atoms held and Ni and Si outermost. In rev-vdW-DF2 its surface energy is 16% above that of the lowest face that was tried, (111), at chemical potentials midway between those of the film's equilibria with its two neighbouring solids. In rev-vdW-DF2's tests of this slab with Cl, CO and an adatom, a finer k-mesh than the energies' moved an energy of adsorption by up to 0.01 eV (0.9%), a wider cell (where the site was the same) by 0.05 eV (3.9%), and more held layers by 0.03 eV (2.3%), where the percentages are of those energies' mean size. Large adsorbates in the wide cell also shift the top atoms sideways, by up to 0.5 Å, which those tests don't cover. ", "method": "Plane-wave PAW DFT in our DFT code. rev-vdW-DF2 made the structures and vibrations, from starts that learned potentials proposed, and r²SCAN+rVV10, optB88-vdW and RPBE are single points on those structures. optB88-vdW is close kin to rev-vdW-DF2, so their agreement shows little, and RPBE has no dispersion, so it binds large fragments too weakly. A star marks what is adsorbed. Each fragment is alone in its cell on a clean face, where a film that grows is crowded and rough. Energies are electronic, with no zero-point energy unless they say so. The slab is Ni40Si40, with its lowest 32 atoms held, in a cell of 1.16 nm² by 22.5 Å, with a dipole correction. Its k-mesh is 2×2 shifted for structures and 3×3 shifted for energies, which are extrapolated from a Gaussian smearing of 0.2 eV. Each energy had a search for lower electronic states. rev-vdW-DF2's also tested for a magnet, and the other methods have spin only where it found one. Wavenumbers are with the slab held still, so by the reduced mass the stretch of a bond to one of its atoms is too low, by up to about half where that atom is much the lighter. Reactants and products are each at their lowest found, and apart, from runs that aren't among those timed here. Atoms count as bonded within 1.22 times the sum of their covalent radii plus 0.1 Å, and hollows of different stacking aren't told apart.", "search": "The learned potential PET-MAD began 18 scans and 40 guesses with the bonds half made, and refined the lowest, which it also tried at 24 other places. Another learned potential climbed from 32 copies of the lowest tops. DFT tried 4 of the lowest paths, and a lower one may exist. Moves between sites and conformers are taken to be faster than the step. One calculator jumped between all these structures, which is the likely cause of any warning on its trajectory's energy.", "known_errors": ["Against 15 barriers of small molecules on Ru, Rh, Ir and NiAl, derived from measurements (three are those of functionals that match molecular beams, one of them RPBE), the mean absolute error was 0.41 eV (46% of the mean size) in rev-vdW-DF2, 0.50 (55%) in r²SCAN+rVV10, 0.35 (39%) in optB88-vdW and 0.16 (18%) in RPBE. On average rev-vdW-DF2 put the 7 from the gas 0.56 eV (77%) too low, the 5 splittings on the surface 0.29 eV (31%) too low and the 3 recombinations 0.28 eV (22%) too high. In rev-vdW-DF2, 29 differences between them of over 0.2 eV (0.87 on average) were 58% off, and 86% had the right sign. So rev-vdW-DF2 missed our pass mark (0.2 eV and 25%, with differences under 50% off and 85% right in sign). RPBE met it. Trends between faces are barely tested. No measured case had a halogen, a precursor or a large ligand, or was on Mo or a silicide.", "A random 162 steps were searched again on PET-MAD alone, about three times as hard and from another seed. In rev-vdW-DF2 its top was over 0.1 eV lower (about 14% of a typical barrier) in 24, and that much higher in 11. Only 10 of the lower ones were converged saddles that lead to the products, and those were at most 0.5 eV lower.", "As a test of the program alone, VASP made r²SCAN+rVV10 single points on the same structures for 1099 steps of smaller fragments without spin. Its barriers differed from our DFT code's by a mean 0.004 eV (0.6% of their mean size), and by at most 0.03."], "outcome": "The top is a saddle that was converged on DFT's forces, with a negative curvature along its mode. DFT relaxations from its two sides gave the structures before and after it. Those could stop at 0.05 eV/Å, so either may be a shelf and no true minimum. The saddle's mode hardly changes the reacting Si–I distance, so it's mainly another motion, such as a turn, a slide or an approach to the slab.", "top_above_the_reactants_eV": {"rev-vdW-DF2": 0.3, "r²SCAN+rVV10": 0.36, "optB88-vdW": 0.32, "RPBE": 0.42, "range": "0.12 eV, 34% of their mean size (0.06 eV without RPBE)"}, "reaction_energy_eV": {"rev-vdW-DF2": -0.17, "r²SCAN+rVV10": -0.25, "optB88-vdW": -0.09, "RPBE": 0.11, "range": "0.36 eV, 232% of their mean size (0.16 eV without RPBE)", "signs": "differ, but only by RPBE's"}, "rates": {"about": "By transition-state theory, at kT/h over the highest in free energy of the top and the two sides, with no tunnelling, diffusion or count of equivalent paths. Where two fragments meet, a constant is per site, and is to be multiplied by both coverages. The adsorbate's atoms vibrate harmonically on a rigid slab, with imaginary modes and those under 50 cm⁻¹ raised to that, which understates the entropy of what is loosely bound.", "°C": [200, 300, 400], "forward": {"rev-vdW-DF2_zero_point_change_to_the_top_eV": -0.01, "rev-vdW-DF2_prefactor_over_the_top_at_300_°C_per_s": "2.6e+12", "log10_rate_constant_per_s": {"rev-vdW-DF2": [9.3, 9.8, 10.2], "r²SCAN+rVV10": [8.6, 9.3, 9.8], "optB88-vdW": [9.1, 9.7, 10.1], "RPBE": [8.0, 8.8, 9.4], "range": [1.3, 1.0, 0.8], "range_without_RPBE": [0.7, 0.5, 0.4]}}, "backward": {"rev-vdW-DF2_zero_point_change_to_the_top_eV": 0.0, "rev-vdW-DF2_prefactor_over_the_top_at_300_°C_per_s": "2.0e+12", "log10_rate_constant_per_s": {"rev-vdW-DF2": [7.3, 8.2, 8.8], "r²SCAN+rVV10": [5.8, 6.9, 7.7], "optB88-vdW": [8.0, 8.7, 9.3], "RPBE": [9.0, 9.6, 10.0], "range": [3.2, 2.7, 2.3], "range_without_RPBE": [2.2, 1.8, 1.6]}}}, "in_rev-vdW-DF2": {"apart": {"SiI*": "Si to 2 Ni and 2 Si", "I*": "I to 1 Ni and 2 Si", "Si*": "Si to 2 Ni and 3 Si"}, "along_the_path": {"before": {"eV_against_the_top_on_the_structures_mesh": -0.31, "parting_Si1–I2_Å": 2.48, "bonded": "Si to 2 Ni and 2 Si"}, "top": {"eV_against_the_top_on_the_structures_mesh": 0.0, "parting_Si1–I2_Å": 2.59, "bonded": "Si to 1 Ni and 3 Si"}, "after": {"eV_against_the_top_on_the_structures_mesh": -0.53, "parting_Si1–I2_Å": 3.88, "bonded": "Si to 2 Ni and 3 Si; I to 1 Ni and 1 Si"}}, "at_the_top": {"bonds_to_the_slab_Å": {"Si1–Ni(s)": [2.24], "Si1–Si(s)": [2.33, 2.77, 2.88]}, "own_bonds_Å": {"Si1–I2": 2.59}, "bader_charge_e": 0.05, "bader_charges_e": {"Si1": 0.43, "I2": -0.38}, "work_function_eV": {"clean": 5.01, "with_it": 5.06}, "d_band_centre_of_the_bonded_atoms_when_clean_eV": -1.77, "largest_move_of_a_slab_atom_Å": 0.16, "wavenumbers_cm-1": "30i 27 55 182 289 315", "structure_Å": "Si1 0.00 0.00 1.18; I2 0.45 -1.64 3.13; Si(s) 2.02 0.09 0.02; Si(s) -0.06 2.54 0.08; Si(s) -0.25 -2.62 0.01; Ni(s) -1.65 -0.84 -0.09"}}, "run_times": ["a search for a fragment's poses with the learned potential PET-MAD (82 atoms): 212 s on 16 vCPUs (AMD EPYC).", "a search for a step's saddles with the learned potential PET-MAD (82 atoms): 795 s on 16 vCPUs (Intel Xeon).", "rev-vdW-DF2 search for a saddle and its ends in our DFT code, with the learned potential PET-MAD choosing the steps, 2 runs (82 atoms): 495 to 1,168 s each on 16 vCPUs (AMD EPYC).", "rev-vdW-DF2 relaxation of a slab in our DFT code (80 atoms): 40 s on 16 vCPUs (Intel Xeon).", "rev-vdW-DF2 single point on a slab in our DFT code, with a search for lower electronic states, 3 runs (80 to 82 atoms): 25 to 288 s each on 16 vCPUs (AMD EPYC, Intel Xeon).", "r²SCAN+rVV10 single point on a slab in our DFT code, with a search for lower electronic states, 2 runs (80 to 82 atoms): 193 to 243 s each on 16 vCPUs (Intel Xeon).", "optB88-vdW single point on a slab in our DFT code, with a search for lower electronic states, 2 runs (80 to 82 atoms): 37 to 48 s each on 16 vCPUs (AMD EPYC, Intel Xeon).", "RPBE single point on a slab in our DFT code, with a search for lower electronic states, 2 runs (80 to 82 atoms): 28 to 36 s each on 16 vCPUs (AMD EPYC).", "searches for saddles and their ends with a learned potential, and not DFT (82 atoms): 12 s on one shared H100.", "rev-vdW-DF2 force constants of an adsorbate by finite differences in our DFT code (82 atoms): 149 s on 16 vCPUs (AMD EPYC)."]}